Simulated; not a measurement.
{"formula": "FeRu2Ir9", "space_group": "P4/mmm", "property": "electric field gradients and quadrupole couplings", "method": {"name": "r²SCAN", "program": "dft", "known_error": "In our tests on 74 crystals, none a known magnet or with a U, 83 quadrupole couplings lay typically 10% from the measured ones, but small ones can be far off, and in four salts with nearly degenerate d orbitals Fe's Mössbauer splittings were mostly 1.6 to 3 times too large."}, "notes": ["Spin–orbit coupling is left out, which can move the gradients at and beside Ir. In our tests it moved some heavy elements' by next to nothing, and Bi's in Bi₂Se₃ by over half.", "The gradients are those of the magnetic state, whose order, uneven filling of the orbitals or slight distortion can give a site a gradient or an asymmetry that the structure's symmetry forbids. An NQR line leaves out the hyperfine field of that order, which would split it.", "The remaining notes are on the crystal's structure and ground state.", "r²SCAN puts the magnetic metals Cr, Fe and Co too low in energy beside many of their compounds, so one that has been made can seem unstable, most of all where that element is among its competing phases.", "r²SCAN can give a metal moments that are too large, or that the real one lacks, and can choose the wrong order."], "caution": "Some of these results are doubtful; see the notes after them.", "values": {"sites": null}, "structure": {"cell": {"a": 3.818, "c": 11.484}, "sites": [["Fe", "1a", 0, 0, 0], ["Ru", "2g", 0, 0, 0.3305], ["Ir", "1c", 0.5, 0.5, 0], ["Ir", "2e", 0, 0.5, 0.5], ["Ir", "2h", 0.5, 0.5, 0.3341], ["Ir", "4i", 0, 0.5, 0.1673]], "relaxed_in": "r²SCAN", "starting_structure": "a calculated one from the Alexandria database"}, "ground_state": {"method": "r²SCAN", "program": "dft", "energy_above_hull_meV_per_atom": 1, "magnetic_order": "antiferromagnetic"}, "notes_on_the_results": {"notes": ["The gradients are for atoms at rest. Vzz is the tensor's principal value of largest size, in 10²¹ V/m², and η its asymmetry. C_Q is the size of eQVzz/h, for ¹⁹¹Ir, which has spin 3/2 and Q = +816 mb (Stone, IAEA, INDC(NDS)-0833, 2021). A site's number counts its element's sites in the structure's order. None is given as a value, since a gradient at Ir didn't settle.", "At Ir1, Vzz = −7.11 along c and η = 0.14, so ¹⁹¹Ir has C_Q = 140 MHz and its NQR line at 70.4 MHz.", "At Ir2, Vzz = +1.25 to +1.49 at right angles to c and η = 0.17 to 0.37, so ¹⁹¹Ir has C_Q = 24.7 to 29.4 MHz and its NQR line at 12.4 to 15.0 MHz. A coarser mesh of k-points changes it by 21%.", "The gradient at Ir3 didn't settle, since its Vzz of about −0.23 changes by 0.38 on a coarser mesh of k-points.", "At Ir4, Vzz = −4.04 to −3.20 at right angles to c and η = 0.18, so ¹⁹¹Ir has C_Q = 63.2 to 79.7 MHz and its NQR line at 31.8 to 40.1 MHz. A coarser mesh of k-points changes it by 10%.", "By Löwdin's projections, Ir1's d orbitals hold 7.94 electrons, and dxy + dx²−y² − (dxz + dyz)/2 − dz² is +0.09, with z along the axis of Vzz; Ir2's d orbitals hold 7.83 electrons, and dxy + dx²−y² − (dxz + dyz)/2 − dz² is −0.01, with z along the axis of Vzz; Ir4's d orbitals hold 7.89 electrons, and dxy + dx²−y² − (dxz + dyz)/2 − dz² is +0.04, with z along the axis of Vzz. These counts move charge from anions to cations, so they compare only between sites with like neighbours, and to about 0.03 electron. A positive imbalance makes Vzz more positive, but uneven p orbitals, which aren't counted, often outweigh it.", "Vzz at other sites: Fe −0.85, Ru −0.69. Vzz at Ru is unsure, since it changes much with the k-points.", "At another element's site that isn't called unsure, a coarser mesh of k-points may change the gradient by up to a quarter, or by 0.04 × 10²¹ V/m² where it is small."]}, "run_times": {"this_property": ["r²SCAN single point with electric field gradients (24 atoms, 528 k-points, spin-polarised, 800 eV cutoff): 4.5 min on 32 vCPUs (AMD EPYC).", "r²SCAN single point with electric field gradients (24 atoms, 270 k-points, spin-polarised, 800 eV cutoff): 4.6 min on 16 vCPUs (AMD EPYC).", "r²SCAN single point (24 atoms, 270 k-points, spin-polarised): 80 s on 16 vCPUs (AMD EPYC).", "Together these used 4.0 vCPU-hours."]}}